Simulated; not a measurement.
{"formula": "Zn2AsPO7", "space_group": "Cm", "property": "spin–orbit splittings at the band edges", "method": {"name": "r²SCAN with spin–orbit coupling", "program": "dft", "known_error": "In our tests on 11 semiconductors with no atom heavier than tellurium, r²SCAN's split-off energies were typically 5% under the measured ones (in Carrier and Wei, arXiv:cond-mat/0403409), while its gaps are usually too narrow, and its spin splittings have had only one test against measurement (Sakano et al., arXiv:1205.3005)."}, "notes": ["The bands, and so the gap, were made self-consistent with spin–orbit coupling, with no atom moved.", "Coordinates of k are in the reciprocal axes of the conventional cell.", "The remaining notes are on the crystal's structure and ground state.", "The gap in r²SCAN is typically 20 to 30% too narrow, by our tests."], "structure": {"cell": {"a": 6.682, "b": 8.31, "c": 4.726, "beta": 106.42}, "sites": [["Zn", "4b", 0, 0.1927, 0], ["As", "2a", 0.258, 0, 0.6182], ["P", "2a", 0.6954, 0, 0.4389], ["O", "2a", 0.0975, 0, 0.2756], ["O", "2a", 0.5096, 0, 0.5876], ["O", "2a", 0.8853, 0, 0.7164], ["O", "4b", 0.1893, 0.3481, 0.2607], ["O", "4b", 0.2527, 0.1678, 0.8145]], "relaxed_in": "r²SCAN", "starting_structure": "a calculated one from the Open Quantum Materials Database"}, "values": {"r²SCAN_gap_without_the_coupling_eV": 3.36, "r²SCAN_gap_with_the_coupling_eV": 3.36, "valence_top_at": "zone-boundary point k = (0, 0, 0.5)", "conduction_bottom_at": "Γ", "valence_spin_splitting_meV": 0, "valence_spin_splitting_coefficient_α_eV_Å": "under 0.05", "conduction_spin_splitting_meV": 0, "conduction_spin_splitting_coefficient_α_eV_Å": "under 0.05"}, "ground_state": {"method": "r²SCAN", "program": "dft", "energy_above_hull_meV_per_atom": 13, "magnetic_order": "none"}, "notes_on_the_results": {"notes": ["Without the coupling, neither edge is a threefold level that lies clear of the other bands, so no split-off energy is given.", "Spins at the valence edge: the band's two branches lie within 1 meV of each other. Near the zone-boundary point k = (0, 0, 0.5) they have no splitting that is linear in k, or one with a coefficient under 0.05 eV Å. The fit gives about 0.017, which is too small to be resolved here.", "Spins at the conduction edge: the band's two branches lie within 1 meV of each other. Near Γ they have no splitting that is linear in k, or one with a coefficient under 0.05 eV Å. The fit gives about 0.005, which is too small to be resolved here."]}, "run_times": {"this_property": ["r²SCAN+SOC single point with band energies (11 atoms, 80 k-points, with a search for the band edges over many further k-points): 24 s on 16 vCPUs (AMD EPYC)."]}}